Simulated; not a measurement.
{"material": "amorphous Ge₃₃Te₃₉Se₂₈", "nominal_atomic_percent": {"Ge": 33.0, "Se": 28.0, "Te": 39.0}, "how_its_cells_were_made": "A learned potential (a NEP) cooled 6 melts of about 100 atoms (starting temperature 1200 K) at 0.7 K/ps, under 0.3 GPa, and another, PET-MAD, annealed them. VASP, in r²SCAN+rVV10 without spin, then relaxed each glass's atoms and volume at 0 K. The melts were cooled under a load, which was chosen to bring six trial glasses near their measured densities. So fast a quench leaves more disorder than a real glass has, and the composition may really crystallise or unmix.", "cells": 6, "density": {"method": "The volume that VASP's r²SCAN+rVV10 gave after the learned potential's quench.", "known_error": "It was about 4% under the measured density in 32 chalcogenide glasses and films.", "g_per_cm3": 4.99}, "thermal_conductivity": {"method": "Calculated by the harmonic theory of Allen and Feldman, in r²SCAN+rVV10 without spin, by our plane-wave PAW DFT code. That relaxed each cell's atoms again at its volume, to 0.003 eV/Å, and found its force constants by perturbation theory, at 300 eV and Γ. They were interpolated to 4×4×4 wavevectors, with the long-ranged forces of the Born charges. Those forces are left out in cell 6, and the levels there are smeared by 0.05 eV. A mode's diffusivity sums its couplings to the others by the heat flux, and we gave that sum's delta function a Gaussian's standard deviation of 0.33 to 0.34 meV, which is four spacings of the lower half of the modes. The modes have Bose–Einstein statistics, and the structure is frozen at every temperature. Anharmonicity, the long free paths of sound waves, any electrons' heat and a film's interfaces are left out.", "known_error": "It usually reads low, and it failed its check on changes. For about 35 chalcogenide glasses and films at room temperature, it gave a median of about 0.75 of the measured value, and 0.6 to 1.15 for eight in ten. Most bulk selenides read about 0.7, as did Ge₂Sb₂Te₅, the best-measured film, while one laboratory's films and two Te-rich glasses mostly read high. It followed the changes among bulk Ge–Ga–Se glasses, but among like tellurides it did worse than assuming none. Other temperatures are unchecked, and many such glasses soften or crystallise below 600 K.", "numerical_tests": "In tests on about ten chalcogenide cells, another k-point moved the value at 300 K by up to 4%, and the recommended 500 eV by about 1% at most. Leaving out the Born charges' forces lowered it by 2 to 6%. VASP's force constants, with our own sum, gave 7% more in one cell. Twice the atoms moved GeSe₂'s by −1 ± 3%.", "at_300_k_w_per_m_k": 0.138, "its_standard_error_over_the_cells": 0.001, "by_cell_at_300_k_w_per_m_k": {"1": 0.135, "2": 0.138, "3": 0.135, "4": 0.139, "5": 0.139, "6": 0.142}, "thermal_diffusivity_at_300_k_mm2_per_s": 0.111, "by_temperature_w_per_m_k": {"100 K": 0.128, "150 K": 0.134, "200 K": 0.136, "250 K": 0.137, "300 K": 0.138, "400 K": 0.139, "500 K": 0.139, "600 K": 0.139}, "notes_on_the_results": {"cautions": ["Cell 6: Its response to a field was very uneven, or off by over 10% by the program's estimate, so it was run again without the field."]}}, "minimum_thermal_conductivity": {"method": "Cahill and Pohl's formula, for comparison, with the speeds of sound from Voigt's averages of VASP's r²SCAN+rVV10 elastic constants. For those a learned potential proposed how the ions follow a strain.", "known_error": "It reads high. For about 35 chalcogenides, the value at 300 K was a median 1.3 times the measured one, and 1.1 to 2.1 for eight in ten. Such cells' Young's moduli average about 14% under the measured ones, so the speeds are probably a little low.", "longitudinal_and_transverse_speeds_km_per_s": [2.37, 1.32], "at_300_k_w_per_m_k": 0.27, "at_high_temperature_w_per_m_k": 0.28}, "thermodynamics": {"method": "Our harmonic sums over the same r²SCAN+rVV10 modes of our DFT code, at constant volume.", "known_error": "They weren't checked against measurements. They leave out anharmonicity, expansion, the glass transition and the configurational entropy.", "heat_capacity_j_per_g_k": {"100 K": 0.193, "150 K": 0.223, "200 K": 0.238, "250 K": 0.245, "300 K": 0.25, "400 K": 0.254, "500 K": 0.256, "600 K": 0.257}, "vibrational_entropy_at_300_k_j_per_k_and_mole_of_atoms": 43.9, "zero_point_energy_mev_per_atom": 23.6}, "vibrations": {"method": "Our sums over the same harmonic r²SCAN+rVV10 modes and Allen–Feldman diffusivities of our DFT code, with the cells pooled. A participation ratio is 1 where all atoms share a mode's energy equally.", "known_error": "They weren't checked against measurements. In four cells of various glasses, VASP's wavenumbers agreed within about 5 cm⁻¹ (root mean square). So small a cell describes the lowest band poorly, and overstates a localised mode's participation ratio.", "columns": ["per cent of the modes", "their mean diffusivity in mm²/s", "per cent of the conductivity at 300 K", "their mean participation ratio at Γ", "per cent of the infrared intensity at Γ, by the Born charges of cells 1, 2, 3, 4 and 5"], "by_wavenumber_per_cm": {"0 to 20": [2.4, 0.501, 11.5, 0.32, 0.4], "20 to 40": [9.8, 0.279, 25.6, 0.43, 2.3], "40 to 60": [13.2, 0.197, 24.3, 0.44, 3.9], "60 to 80": [13.8, 0.148, 18.9, 0.45, 5.8], "80 to 100": [10.8, 0.096, 9.7, 0.39, 5.3], "100 to 120": [5.9, 0.05, 2.7, 0.27, 4.3], "120 to 140": [4.7, 0.027, 1.1, 0.16, 5.3], "140 to 160": [5.4, 0.021, 1.0, 0.14, 4.9], "160 to 180": [5.4, 0.019, 0.9, 0.11, 7.2], "180 to 200": [4.4, 0.013, 0.5, 0.09, 8.4], "200 to 220": [5.9, 0.02, 1.0, 0.11, 12.8], "220 to 240": [5.7, 0.022, 1.1, 0.11, 11.8], "240 to 260": [4.8, 0.021, 0.8, 0.11, 13.6], "260 to 280": [4.4, 0.012, 0.4, 0.09, 7.5], "280 to 300": [2.8, 0.009, 0.2, 0.07, 5.1], "300 to 320": [0.7, 0.003, 0.0, 0.04, 1.3]}}, "dielectric_response": {"method": "Perturbation theory in r²SCAN+rVV10 by our DFT code, on one shifted k-point, with the ions' part from the harmonic modes at Γ. One soft mode can dominate that part in a cell, so these are medians over cells 1, 2, 3, 4 and 5.", "known_error": "These weren't checked against measurements, and defect levels in a quenched cell's gap can inflate them. In 99 chalcogenide cells the electronic constant was a median 6% above that of a method in VASP, and the static one 9%. In cells 1, 2, 3, 4 and 5, the program warned that the k-points may be too few for this response.", "electronic_dielectric_constant": 11.7, "static_dielectric_constant": 19.5, "mean_born_charges_e": {"Ge": 2.18, "Se": -1.7, "Te": -0.65}}, "run_times": ["r²SCAN+rVV10 relaxation, perturbation theory with a field and Allen–Feldman sums in our DFT code, 6 runs (100 atoms): 838 to 1,247 s each on 16 vCPUs (AMD EPYC).", "r²SCAN+rVV10 relaxation, perturbation theory and Allen–Feldman sums in our DFT code (100 atoms): 1,167 s on 16 vCPUs (AMD EPYC)."]}